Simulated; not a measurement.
{"title": "A matched pair for the selective deposition of Ru: Ru(EtCp)₂, with SiMe₃(OMe) as the inhibitor, on Ru(0001) and on SiOCH", "precursor": "Ru(EtCp)₂ [bis(ethylcyclopentadienyl)ruthenium]", "inhibitor": "SiMe₃(OMe) [methoxytrimethylsilane]", "co-reactant": "H₂ [hydrogen]", "series": ["Selective deposition: Ru(EtCp)₂ [bis(ethylcyclopentadienyl)ruthenium], after each inhibitor, on two surfaces. The first is bare Ru(0001), and the second is methylated amorphous SiO₂ (a model of SiOCH), with 2.8 Si–CH₃ and 1.4 OH per nm²"], "method": "Plane-wave PAW DFT, on periodic slabs. Learned potentials quenched any glass and proposed the poses and paths, and r²SCAN+rVV10 refined the lowest, so it gives the structures, bond lengths and charges. The other functionals' energies are single points on those structures, with hybrids only where the slab has a gap. A lower pose or path may exist, and only a few sorts of first reaction were searched. On a layer those were up to three sorts at what is left of the surface, and one attack on the inhibitor.", "known_errors": "Such calculations failed our test of whether they predict a measured selectivity. A kinetic rule, which we fixed beforehand, turned their energies into a call of growth on one surface, on the other, or with no selectivity. It was right for 22 of 50 published cases (44%), where always saying “no selectivity” is right for 25. Of the 25 selective cases it got 6 and had 3 backwards, and it called 9 of the other 25 selective. Where all the functionals agreed it was right for 19 of 38. On 24 further cases it got 11, as does that same guess. This tests the slabs, the energies and that rule together, and says nothing of any one energy's accuracy. The simpler comparisons of rates that are given here weren't tested themselves, and neither they nor the methods' agreement should be read as a forecast of whether or where a film grows. Each surface is one small, ideal patch, which is taken to stay as it is. A rate is that of the most reactive site that was found, however scarce, so a face with few such sites can seem as reactive as one with many. Steps, grain boundaries, dirt, later reactions, the precursor's decomposition in the gas and the growth of nuclei are left out, so a ratio of first steps' rates isn't a film's selectivity. This method's transition states missed our check against measurements: r²SCAN+rVV10 put 18 of 19, mostly of small molecules on silicon and metals, lower against the gas than experiments do, and was off by 0.38 eV on average (76% of their mean size, or 3.7 decades in a rate at 250 °C), and rev-vdW-DF2 by 0.30 eV (59%). A second check judged r²SCAN+rVV10's mean errors by pass marks that we fixed beforehand. Its measurements are mostly of small molecules, and its desorptions mostly of weakly bound ones, near 200 K. The 55 free-energy barriers to desorption from metals were 22% off, mostly too high, which passes, but is no better than guessing one value for all (rev-vdW-DF2 was 30% off, mostly too low, and misses). Without Au and Ag r²SCAN+rVV10's error is 32%, which would miss. The 31 on bare oxides and graphite were 18% off, which passes (rev-vdW-DF2 was 29% off, and misses). The 20 prefactors of desorption were 1.5 decades off, mostly too high, which only just passes, but is no better than guessing one value for all. The 16 free-energy barriers to a first reaction on metals were 26% off, mostly too low, which misses (rev-vdW-DF2 was 26% off, mostly too low, and misses). The 14 free-energy barriers to a layer's decomposition on metals were 51% off, mostly too high, which misses, and is no better than guessing one value for all (rev-vdW-DF2 was 50% off, and misses). The worst was four times too high, in a perfect layer that left its fragments no free site, and 3 more layers gave no value. The 10 chances that a precursor reacts at a collision were 4.2 decades off, too high in 8, which misses, and is no better than guessing one value for all (rev-vdW-DF2 was 4.0 decades off, too high in 8, and misses). About half of those references are our estimates from the dose that saturates a face, whereas the calculation is for its best site. The 12 chances that H₂ or CH₄ reacts at a collision with a metal were 1.6 decades off, too high in 12, which passes (rev-vdW-DF2 was 1.0 decades off, too high in 10, and passes). The 43 full layers' densities were 27% off, which misses. On metals the outcome was right for 42 of 43 molecules that react on heating, and 18 of 27 that leave whole, which misses. Another 5 of its slowest cases hadn't ended. No rate was checked for a precursor of Mo, Ru or Hf, on a native oxide, or for any precursor on a layer. The SiOCH slab may not be in its lowest form. ", "definitions": "Energies are electronic ones, in eV, with no zero-point term. A binding energy, a top and a reaction energy count from the surface and the molecule apart, and are negative where they lie lower. A reaction's top is its highest saddle, or what stands in for one, and its products may lie higher still. Its barrier is that top above the whole molecule's bound state, as it's given. No barrier was searched between that state and the gas or a path's start, so the desorption barrier is taken as the binding's size. A reaction's values are those of the site where its path was followed, and its product may lie lower at another. A table of the fastest reaction's rates takes each method's own fastest at each temperature. But on a layer each reaction's way in from the gas was followed too, and gives the top where it's the harder step. A layer's loss counts from the intact layer, with any co-reactant apart. It's that of one of the better-held molecules, so a weaker one may go sooner, and the last ones later. A method that has no value for it is given r²SCAN+rVV10's in the fates. Those and the uptakes are a freshly dosed layer's, before any co-reactant. A star marks what is bound to the surface, and ·H a molecule or ligand that has taken up a hydrogen.", "rates": {"about": "Rates are by transition-state theory, from each named method's energies on r²SCAN+rVV10's structures, with a value for each temperature. The spread is the range of the methods' logarithms. rev-vdW-DF2 and optB88-vdW are close kin, so their agreement shows little. Gases are ideal, with their translation, rigid rotation, symmetry number and spin. Calculated vibrations are r²SCAN+rVV10's harmonic ones, of the whole molecule and of the surface's light atoms that it engages. A small imaginary one counts as real, and any under 50 cm⁻¹ is raised to that. Estimated vibrations come from a rule of ours, which turns a gas's rigid motions into soft vibrations and is fitted to calculated ones, so their prefactors are only typical ones. On 919 calculated states, most of them outside that fit, it misses the free energy's thermal part by 12% on average (about 13-fold in a rate at 280 °C), and by far more with bulky ligands, so it's shifted to match a like calculated state where there is one. For a bulky precursor that is bonded or reacting on an insulator's layer, that shift instead comes from fits of ours to how tightly its structure is held, made on about 4,000 calculated states. With each face left out in turn, they miss those states' thermal part by 5% on average (about threefold in a rate at 250 °C). They're less sure in the most crowded states, and at a top that is no saddle. On a conductor's layer the same fits are used, and are less sure, since they were made on insulators. They're corrected there by half of their mean miss on the clean face, for that precursor or else for others. Every site is taken to cover 0.2 nm², to match the calculated one, to ignore its neighbours and to trap each molecule that strikes it while it's empty. Desorption follows from that by detailed balance. “At once” marks a constant over kT/h, about 10¹³ s⁻¹, where this theory fails and no spread is given. A reaction's rate is how fast an unreacted site is converted for good, if that were its only reaction. A product can fall back until its by-product leaves, or until a further step uses it up, which is assumed to take a second. Only the time that a site spends unreacted is counted, so a rate can exceed that step's. A layer's group that leaves as a molecule counts as lost only once it's in the gas. An H atom that splits off an arriving molecule on a metal is assumed not to return. The rate includes the wait for a molecule, so it can't exceed the collisions, and methods that all reach that limit may still differ on the barrier. Tunnelling, other conformers and a weakly bound molecule's free gliding are left out, so the spread isn't the whole error. These are single steps on an ideal face, and not rates of growth.", "celsius": [150, 250, 350], "pressures_Pa": {"precursor": 10, "inhibitor": 100, "co-reactant": 100}}, "surfaces": {"Ru(0001)": {"is": "bare Ru(0001)", "work_function_eV": {"r²SCAN+rVV10": 5.15}}, "SiOCH": {"is": "methylated amorphous SiO₂ (a model of SiOCH), with 2.8 Si–CH₃ and 1.4 OH per nm²", "note": "This is one patch of 1.5 nm² of one glass, whose sites differ from each other and from other patches'. It has strained small rings, and hollows about 5 Å deep. Its methyls are all on top, where a real low-k film also has them inside, and often pores.", "slab's_band_edges_from_the_vacuum_eV": {"r²SCAN+rVV10": {"highest_filled": -7.73, "lowest_empty": -1.43}, "HSE06-D3(BJ)": {"highest_filled": -8.57, "lowest_empty": -1.24}}}}, "precursor_on_the_clean_surfaces": {"Ru(0001)": {"cell": "1.01 nm², 64 atoms before the gas, 3×3 k-points and 510 eV", "doubts": ["Some of these results are doubtful; see the notes after them."], "whole_molecule": {"held_by": "3 bonds between its Ru and the face's Ru and 5 bonds between its C and the face's Ru", "shortest_distances_Å": {"its Ru to the face's Ru": 2.56, "its C to the face's Ru": 2.14}, "its_most_stretched_bond": "Ru–C, by 114%", "bader_charge_of_the_bound_molecule_e": -0.38, "binding_energy_eV": {"r²SCAN+rVV10": -3.15, "rev-vdW-DF2": -2.7, "optB88-vdW": -2.62, "spread": "0.53 eV (17%)"}, "vibrations": "calculated", "desorption": {"log10_prefactor_per_second_at_250_C": 18.1, "log10_rate_constant_per_second": {"r²SCAN+rVV10": [-20.3, -13.0, -8.0], "rev-vdW-DF2": [-15.0, -8.6, -4.3], "optB88-vdW": [-14.0, -7.9, -3.7], "spread": [6.3, 5.1, 4.3]}}}, "fastest_reaction_by_r²SCAN+rVV10_at_250_C": {"equation": "Ru(EtCp)₂ → C₁₄H₁₇Ru* + H*, by C–H scission", "doubts": ["Its top is the highest structure on the lowest way through all that DFT's search calculated, and may be no true saddle.", "Some of these results are doubtful; see the notes after them."], "sort": "scission of one of its C–H bonds", "lengths_at_its_top_Å": {"C–H, parting": 1.44}, "bader_charge_of_the_gas's_atoms_at_its_end_e": -0.59, "barrier_eV": {"r²SCAN+rVV10": 0.21, "rev-vdW-DF2": 0.18, "optB88-vdW": 0.22, "spread": "0.04 eV (19%)"}, "reaction_energy_eV": {"r²SCAN+rVV10": -3.94, "rev-vdW-DF2": -3.44, "optB88-vdW": -3.31, "spread": "0.63 eV (16%)"}, "vibrations": "calculated", "log10_prefactor_per_second_at_250_C": 13.0, "notes_on_the_results": {"doubts": ["An approximate top stands in for its transition state, so its rate is rough.", "On its path the molecule comes near its periodic image, so the values include that contact."]}}, "log10_rate_of_the_fastest_reaction_per_site_per_second": {"r²SCAN+rVV10": [4.2, 4.1, 4.1], "rev-vdW-DF2": [4.2, 4.1, 4.1], "optB88-vdW": [4.2, 4.1, 4.1], "spread": [0.0, 0.0, 0.0]}, "other_reactions": [{"equation": "Ru(EtCp)₂ → Ru(EtCp)* + EtCp*", "no_result": "DFT followed it, but its top, its product or its rate was unsound, so its values are left out. As calculated it wasn't clearly faster than those that are given, though it might be."}], "notes_on_the_results": {"doubts": ["The bound molecule comes within 2.3 Å of its periodic image, so its energy includes that contact.", "The bound molecule has a bond far longer than in the gas (Ru–C, by 114%), so it's only loosely called whole. Its binding, and the barriers that count from it, are those of a molecule that has already opened or partly come apart."]}}, "SiOCH": {"cell": "1.45 nm², 109 atoms before the gas, 1×1 k-points and 540 eV", "whole_molecule": {"held_by": "no bond or hydrogen bond, going by distances", "shortest_distances_Å": {"its C to the face's H": 2.1}, "bader_charge_of_the_bound_molecule_e": 0.03, "binding_energy_eV": {"r²SCAN+rVV10": -0.84, "rev-vdW-DF2": -0.77, "optB88-vdW": -1.1, "HSE06-D3(BJ)": -0.97, "ωB97M-V": -0.9, "spread": "0.33 eV (39%)"}, "vibrations": "calculated", "desorption": {"log10_prefactor_per_second_at_250_C": 17.3, "log10_rate_constant_per_second": {"r²SCAN+rVV10": [8.6, 10.3, 11.4], "rev-vdW-DF2": [9.3, 10.9, 11.9], "optB88-vdW": [5.5, 7.8, 9.3], "HSE06-D3(BJ)": [7.0, 9.0, 10.3], "ωB97M-V": [7.8, 9.6, 10.8], "spread": [3.8, 3.1, 2.6]}}}, "fastest_reaction_by_r²SCAN+rVV10_at_250_C": {"equation": "O–H* + Ru(EtCp)₂ → O–Ru(EtCp)* + EtCpH", "doubts": ["Some of these results are doubtful; see the notes after them."], "sort": "exchange of its EtCp with the face's O–H", "lengths_at_its_top_Å": {"O–H, parting": 1.24, "H–C, forming": 1.35, "Ru–O, forming": 2.17}, "barrier_eV": {"r²SCAN+rVV10": 2.02, "rev-vdW-DF2": 1.98, "optB88-vdW": 1.91, "HSE06-D3(BJ)": 2.21, "ωB97M-V": 2.35, "spread": "0.44 eV (22%)"}, "reaction_energy_with_the_by_product_in_the_gas_eV": {"r²SCAN+rVV10": 1.98, "rev-vdW-DF2": 1.89, "optB88-vdW": 1.57, "HSE06-D3(BJ)": 1.96, "ωB97M-V": 2.02, "spread": "0.45 eV (23%)"}, "desorption_barrier_of_the_by_product_eV": {"r²SCAN+rVV10": 1.73, "rev-vdW-DF2": 1.62, "optB88-vdW": 1.71, "HSE06-D3(BJ)": 1.57, "ωB97M-V": 1.57, "spread": "0.16 eV (9%)"}, "vibrations": "calculated", "log10_prefactor_per_second_at_250_C": 12.2, "notes_on_the_results": {"doubts": ["A stretch of its way has no located saddle, and a higher one may lie there."]}}, "log10_rate_of_the_fastest_reaction_per_site_per_second": {"r²SCAN+rVV10": [-18.6, -14.5, -11.5], "rev-vdW-DF2": [-17.8, -13.6, -10.9], "optB88-vdW": [-13.9, -10.6, -8.3], "HSE06-D3(BJ)": [-18.7, -14.3, -11.4], "ωB97M-V": [-19.5, -15.1, -12.5], "spread": [5.6, 4.5, 4.2]}}}, "inhibitor_on_the_clean_surfaces": {"Ru(0001)": {"cell": "1.01 nm², 64 atoms before the gas, 3×3 k-points and 540 eV", "whole_molecule": {"held_by": "1 bond between its O and the face's Ru", "shortest_distances_Å": {"its O to the face's Ru": 2.33}, "bader_charge_of_the_bound_molecule_e": -0.02, "binding_energy_eV": {"r²SCAN+rVV10": -1.04, "rev-vdW-DF2": -0.74, "optB88-vdW": -0.81, "spread": "0.30 eV (29%)"}, "vibrations": "calculated", "desorption": {"log10_prefactor_per_second_at_250_C": 18.0, "log10_rate_constant_per_second": {"r²SCAN+rVV10": [6.1, 8.4, 9.9], "rev-vdW-DF2": [9.7, 11.3, 12.4], "optB88-vdW": [8.9, 10.7, 11.8], "spread": [3.6, 2.9, 2.5]}}}, "fastest_reaction_by_r²SCAN+rVV10_at_250_C": {"equation": "SiMe₃(OMe) → C₄H₁₁OSi* + H*, by C–H scission", "doubts": ["Some of these results are doubtful; see the notes after them."], "sort": "scission of one of its C–H bonds", "lengths_at_its_top_Å": {"C–H, parting": 1.46}, "bader_charge_of_the_gas's_atoms_at_its_end_e": -0.63, "barrier_eV": {"r²SCAN+rVV10": 0.38, "rev-vdW-DF2": 0.4, "optB88-vdW": 0.51, "spread": "0.13 eV (34%)"}, "top_eV": {"r²SCAN+rVV10": -0.67, "rev-vdW-DF2": -0.34, "optB88-vdW": -0.3, "spread": "0.37 eV (55%)"}, "reaction_energy_eV": {"r²SCAN+rVV10": -1.85, "rev-vdW-DF2": -1.46, "optB88-vdW": -1.36, "spread": "0.49 eV (26%)"}, "vibrations": "calculated", "log10_prefactor_per_second_at_250_C": 12.5, "notes_on_the_results": {"doubts": ["Its reaction energy is that of a lower form of the product, to which no way was calculated."]}}, "log10_rate_of_the_fastest_reaction_per_site_per_second": {"r²SCAN+rVV10": [5.4, 5.3, 5.2], "rev-vdW-DF2": [4.6, 3.7, 3.1], "optB88-vdW": [4.3, 3.4, 2.8], "spread": [1.1, 1.9, 2.4]}, "other_reactions": [{"equation": "SiMe₃(OMe) → SiMe₃* + OMe*", "doubts": ["Some of these results are doubtful; see the notes after them."], "r²SCAN+rVV10": {"top_eV": -0.29, "reaction_energy_eV": -1.36}, "notes_on_the_results": {"doubts": ["Its top is a constrained structure, and no saddle.", "At 250 °C its product mostly falls back.", "On its path the molecule comes near its periodic image, so the values include that contact.", "Its reaction energy is that of a lower form of the product, to which no way was calculated."]}}]}, "SiOCH": {"cell": "1.45 nm², 109 atoms before the gas, 1×1 k-points and 540 eV", "whole_molecule": {"held_by": "1 hydrogen bond between its O and the face's H", "shortest_distances_Å": {"its O to the face's H": 1.69}, "bader_charge_of_the_bound_molecule_e": 0.04, "binding_energy_eV": {"r²SCAN+rVV10": -0.88, "rev-vdW-DF2": -0.85, "optB88-vdW": -1.08, "HSE06-D3(BJ)": -0.97, "ωB97M-V": -0.91, "spread": "0.23 eV (26%)"}, "vibrations": "calculated", "desorption": {"log10_prefactor_per_second_at_250_C": 18.2, "log10_rate_constant_per_second": {"r²SCAN+rVV10": [8.9, 10.7, 11.9], "rev-vdW-DF2": [9.3, 11.0, 12.2], "optB88-vdW": [6.5, 8.8, 10.3], "HSE06-D3(BJ)": [7.8, 9.8, 11.2], "ωB97M-V": [8.6, 10.5, 11.7], "spread": [2.8, 2.2, 1.9]}}}, "fastest_reaction_by_r²SCAN+rVV10_at_250_C": {"equation": "O–H* + SiMe₃(OMe) → O–SiMe₃* + MeOH", "sort": "exchange of its OMe with the face's O–H", "lengths_at_its_top_Å": {"O–H, parting": 1.51, "Si–O, parting": 1.87, "Si–O, forming": 2.08}, "barrier_eV": {"r²SCAN+rVV10": 1.42, "rev-vdW-DF2": 1.36, "optB88-vdW": 1.41, "HSE06-D3(BJ)": 1.47, "ωB97M-V": 1.42, "spread": "0.11 eV (8%)"}, "top_eV": {"r²SCAN+rVV10": 0.53, "rev-vdW-DF2": 0.52, "optB88-vdW": 0.33, "HSE06-D3(BJ)": 0.5, "ωB97M-V": 0.51, "spread": "0.20 eV (38%)"}, "reaction_energy_with_the_by_product_in_the_gas_eV": {"r²SCAN+rVV10": -0.43, "rev-vdW-DF2": -0.41, "optB88-vdW": -0.53, "HSE06-D3(BJ)": -0.56, "ωB97M-V": -0.48, "spread": "0.15 eV (35%)"}, "desorption_barrier_of_the_by_product_eV": {"r²SCAN+rVV10": 0.46, "rev-vdW-DF2": 0.4, "optB88-vdW": 0.54, "HSE06-D3(BJ)": 0.42, "ωB97M-V": 0.48, "spread": "0.14 eV (30%)"}, "vibrations": "calculated", "log10_prefactor_per_second_at_250_C": 11.7}, "log10_rate_of_the_fastest_reaction_per_site_per_second": {"r²SCAN+rVV10": [-8.5, -7.2, -6.2], "rev-vdW-DF2": [-8.3, -7.0, -6.1], "optB88-vdW": [-6.1, -5.2, -4.5], "HSE06-D3(BJ)": [-8.1, -6.8, -5.9], "ωB97M-V": [-8.3, -7.0, -6.1], "spread": [2.4, 2.0, 1.7]}}}, "inhibitor_layers": {"Ru(0001)": {"form": "a layer of SiC₄H₁₁O from SiMe₃(OMe), held by C–Ru and O–Ru bonds (SiMe₃(OMe) → SiC₄H₁₁O* + ½ H₂)", "molecules_in_the_cell": 4, "molecules_per_nm2": 2.5, "height_Å": 5.0, "bonds_to_the_face": {"Si–Ru": {"for_each_molecule": 0.5, "mean_Å": 2.36}, "C–Ru": {"for_each_molecule": 2.5, "mean_Å": 2.16}, "O–Ru": {"for_each_molecule": 1.0, "mean_Å": 2.26}}, "share_of_the_face_hidden_from_above": 0.92, "widest_opening_from_above_Å": 1.0, "widest_opening_with_one_missing_Å": 5.7, "energy_of_adding_the_first_eV": {"r²SCAN+rVV10": -1.23, "rev-vdW-DF2": -0.97, "optB88-vdW": -0.93, "spread": "0.30 eV (24%)"}, "loss_by_heat": {"doubts": ["Only the scission of one of each molecule's Si–C bonds was searched. Its other bonds may part far sooner.", "Some of these results are doubtful; see the notes after them."], "top_eV": {"r²SCAN+rVV10": 0.18, "rev-vdW-DF2": 0.17, "optB88-vdW": 0.23, "spread": "0.06 eV (33%)"}, "reaction_energy_eV": {"r²SCAN+rVV10": -0.52, "rev-vdW-DF2": -0.47, "optB88-vdW": -0.34, "spread": "0.18 eV (35%)"}, "vibrations": "estimated", "log10_rate_of_crossing_its_top_per_molecule_per_second": {"r²SCAN+rVV10": [10.7, 11.3, 11.6], "rev-vdW-DF2": [10.9, 11.4, 11.7], "optB88-vdW": [10.3, 10.9, 11.3], "spread": [0.6, 0.5, 0.4]}, "notes_on_the_results": {"doubts": ["By r²SCAN+rVV10 at 250 °C its product mostly falls back, so its rate of crossing is an upper limit on its decomposing by this path.", "Its top has no imaginary vibration among the atoms that were moved, so it's very flat, or needs more of the face to move.", "In C₄H₁₁OSi* → CH₂* + C₃H₉OSi* nothing was followed to the gas. Its products lie where the path ended, which may be far above their lowest places. So the molecule may decompose nearly as fast as it crosses that top.", "Of the layer's molecules, 2 broke further as it was packed. Only the others were tried, and the best held of those where the better-held half has none."]}}}, "SiOCH": {"form": "a layer of SiC₃H₉ from SiMe₃(OMe), held by Si–O bonds, in place of some of the face's H (SiMe₃(OMe) + H* → SiC₃H₉* + CH₄O)", "doubts": ["Some of these results are doubtful; see the notes after them."], "molecules_in_the_cell": 1, "molecules_per_nm2": 0.7, "height_Å": 3.5, "bonds_to_the_face": {"Si–O": {"for_each_molecule": 1.0, "mean_Å": 1.66}}, "share_of_the_face_hidden_from_above": 0.22, "widest_opening_from_above_Å": 9.9, "face's_protons_left_in_the_cell": {"O–H": 1}, "energy_of_adding_the_first_eV": {"r²SCAN+rVV10": -0.44, "rev-vdW-DF2": -0.44, "optB88-vdW": -0.56, "HSE06-D3(BJ)": -0.59, "ωB97M-V": -0.49, "spread": "0.15 eV (34%)"}, "notes_on_the_results": {"doubts": ["By r²SCAN+rVV10 this form wouldn't be taken up in 100 s at 100 Pa and then stay for a second, between 100 and 300 °C, so the layer may not form.", "The layer that we call full hides 22% of the face, not counting the face's own groups, and has an opening 9.9 Å wide. Molecules in another form might fill that."]}}}, "precursor_on_a_full_layer": {"Ru(0001)": {"note": "These take the layer as given, though r²SCAN+rVV10 doesn't show it to stay at 150 or 250 or 350 °C.", "cell": "1.57 nm², with 168 atoms in the slab and its layer, 2×2 k-points and a cutoff of 540 eV", "not_searched": ["The clean face's reaction Ru(EtCp)₂ → Ru(EtCp)* + EtCp* wasn't searched here.", "The products of an attack at the O that anchors the inhibitor, with a ligand going to the face's Ru didn't keep their bonds as DFT relaxed them."], "whole_molecule": {"held_by": "no bond or hydrogen bond, going by distances", "shortest_distances_Å": {"its C to an inhibitor's H": 2.66}, "height_of_its_Ru_above_the_undisturbed_layer's_highest_heavy_atom_Å": 2.7, "bader_charge_of_the_bound_molecule_e": 0.01, "binding_energy_eV": {"r²SCAN+rVV10": -0.71, "rev-vdW-DF2": -0.6, "optB88-vdW": -0.86, "spread": "0.26 eV (37%)"}, "vibrations": "estimated", "desorption": {"log10_prefactor_per_second_at_250_C": 18.2, "log10_rate_constant_per_second": {"r²SCAN+rVV10": [11.1, 12.5, "at once"], "rev-vdW-DF2": [12.4, "at once", "at once"], "optB88-vdW": [9.4, 11.1, 12.2], "spread": [3.0, null, null]}}}, "fastest_reaction_by_r²SCAN+rVV10_at_250_C": {"equation": "Ru(EtCp)₂ → C₁₄H₁₇Ru* + H*, by C–H scission", "doubts": ["Some of these results are doubtful; see the notes after them."], "sort": "scission of one of its C–H bonds", "lengths_at_its_top_Å": {"C–H, parting": 1.41}, "barrier_eV": {"r²SCAN+rVV10": 1.39, "rev-vdW-DF2": 1.49, "optB88-vdW": 1.55, "spread": "0.16 eV (12%)"}, "top_eV": {"r²SCAN+rVV10": 0.69, "rev-vdW-DF2": 0.89, "optB88-vdW": 0.69, "spread": "0.20 eV (29%)"}, "reaction_energy_eV": {"r²SCAN+rVV10": -0.41, "rev-vdW-DF2": -0.11, "optB88-vdW": -0.27, "spread": "0.30 eV (73%)"}, "vibrations": "estimated", "log10_prefactor_per_second_at_250_C": 12.6, "notes_on_the_results": {"doubts": ["By r²SCAN+rVV10 at 250 °C its H could return within a second, so its rate holds only if that H is carried off.", "Its saddle wasn't followed down to the reactants and the products."]}}, "log10_rate_of_the_fastest_reaction_per_site_per_second": {"r²SCAN+rVV10": [-8.5, -7.3, -6.4], "rev-vdW-DF2": [-11.0, -9.2, -8.0], "optB88-vdW": [-8.6, -7.3, -6.4], "spread": [2.5, 1.9, 1.6]}}, "SiOCH": "It wasn't calculated, since this layer isn't shown to stay at any of these temperatures, by any of the methods."}, "precursor_on_a_layer_with_one_molecule_missing": {"Ru(0001)": {"note": "These take the layer as given, though r²SCAN+rVV10 doesn't show it to stay at 150 or 250 or 350 °C.", "cell": "1.57 nm², with 151 atoms in the slab and its layer, 2×2 k-points and a cutoff of 540 eV", "not_searched": ["No further reaction was searched, since in the learned potential the precursor reacts freely with the face itself."], "whole_molecule": {"held_by": "no bond or hydrogen bond, going by distances", "shortest_distances_Å": {"its C to the face's Ru": 2.65}, "height_of_its_Ru_above_the_undisturbed_layer's_highest_heavy_atom_Å": 0.2, "bader_charge_of_the_bound_molecule_e": 0.01, "binding_energy_eV": {"r²SCAN+rVV10": -1.11, "rev-vdW-DF2": -0.79, "optB88-vdW": -1.07, "spread": "0.32 eV (29%)"}, "vibrations": "estimated", "desorption": {"log10_prefactor_per_second_at_250_C": 18.2, "log10_rate_constant_per_second": {"r²SCAN+rVV10": [6.4, 8.7, 10.2], "rev-vdW-DF2": [10.2, 11.7, 12.8], "optB88-vdW": [6.8, 9.0, 10.5], "spread": [3.8, 3.0, 2.6]}}}, "fastest_reaction_by_r²SCAN+rVV10_at_250_C": {"equation": "Ru(EtCp)₂ → C₁₄H₁₇Ru* + H*, by C–H scission", "doubts": ["Some of these results are doubtful; see the notes after them."], "sort": "scission of one of its C–H bonds", "lengths_at_its_top_Å": {"C–H, parting": 1.44}, "reaction_energy_eV": {"rev-vdW-DF2": -0.62, "optB88-vdW": -0.73}, "vibrations": "estimated", "log10_prefactor_per_second_at_250_C": 12.2, "notes_on_the_results": {"doubts": ["By r²SCAN+rVV10 at 250 °C its H could return within a second, so its rate holds only if that H is carried off.", "Its own way in had a hump, which isn't counted, since in the learned potential another pose gets to the face more easily. No path between the two was searched."]}}}, "SiOCH": "It wasn't calculated, since this layer isn't shown to stay at any of these temperatures, by any of the methods."}, "comparison": {"about": "These are calculated steps on ideal slabs, and no forecast of whether or where a film grows, even where the methods agree. A rule that we built on such steps called 22 of 50 published cases of selective deposition rightly (44%), where always saying “no selectivity” gets 25. What follows comes from the same states as the rates above. The precursor's uptake is how often an empty site gains it for at least a second. Where the bound molecule stays that long, every collision is assumed to count, less any that a calculated saddle before that state turns back. Otherwise it's the collisions times the chance of its likeliest reaction that leaves its central atom there. It has a range where a product can fall back or carry that atom off, or where the whole molecule, if it ignored its neighbours, would fill most sites but leaves within a second, as the further step that uses that state up takes a second or no time. Where r²SCAN+rVV10 has a by-product leave within that second, its calculated exit is the further step, and gives no range. By our own criterion the inhibitor stays where a lone molecule takes the layer's form within 100 s at 100 Pa, and then can't return to the gas within a second. A form that loses an H to a metal, or an acidic one to a bare metallic nitride's N or a metal's adsorbed O (whose hop to the metal is assumed), stays instead unless it's over 0.2 eV uphill in free energy, with that H adsorbed or gone as H₂ at 0.1 Pa, and always where we lack the H's energy. The layer is then taken to be complete, unless heat removes one of its molecules, or takes one over the top of a scission on a metal (other than a β hydrogen's), within a second, which may only thin it, and the precursor then has no rate. Nor has it where a form that wouldn't last crosses such a top, or loses one of two fragments other than H, sooner than it returns to the gas. Otherwise, where no form stays the surface is taken to be clean, though a few molecules may still break there, and where only another form does, whose layer wasn't calculated, the precursor has no rate. A layer is full by our own cut-off on what a further molecule gains, and a missing molecule's site is as it was before the inhibitor came. Further bonds, cross-links and reactions of a molecule's leftover ligands are left out, and only a few sorts of loss were searched. A form that has given off a by-product is assumed not to return, though on a hydroxylated oxide it might, by taking a neighbouring OH's proton.", "the_inhibitor's_fate": {"Ru(0001)": {"note": "These leave out a possible way of decomposing, which wasn't searched.", "r²SCAN+rVV10": ["thins or decomposes", "thins or decomposes", "thins or decomposes"], "rev-vdW-DF2": ["thins or decomposes", "thins or decomposes", "thins or decomposes"], "optB88-vdW": ["thins or decomposes", "thins or decomposes", "thins or decomposes"]}, "SiOCH": {"r²SCAN+rVV10": ["reacts too slowly to stay", "reacts too slowly to stay", "reacts too slowly to stay"], "rev-vdW-DF2": ["reacts too slowly to stay", "reacts too slowly to stay", "reacts too slowly to stay"], "optB88-vdW": ["reacts too slowly to stay", "reacts too slowly to stay", "reacts too slowly to stay"], "HSE06-D3(BJ)": ["reacts too slowly to stay", "reacts too slowly to stay", "reacts too slowly to stay"], "ωB97M-V": ["reacts too slowly to stay", "reacts too slowly to stay", "reacts too slowly to stay"]}}, "log10_of_the_precursor's_uptake_on_Ru(0001)_over_that_on_SiOCH": {"without the inhibitor": {"r²SCAN+rVV10": ["18.8 to 22.8", 18.6, 15.6], "rev-vdW-DF2": ["19.1 to 22.0", 17.8, 15.0], "optB88-vdW": ["14.4 to 18.1", 14.7, 12.4], "spread": [4.7, 3.9, 3.2]}}, "at_250_C": {"the inhibitor": "By r²SCAN+rVV10, on Ru(0001) the inhibitor thins or decomposes, and on SiOCH it reacts too slowly to stay. On Ru(0001) heat breaks up a better-held molecule of the layer in very roughly 10^-11 s (C₄H₁₁OSi* → CH₂* + C₃H₉OSi*, -0.5 eV), though its fragments may rejoin. What that leaves can differ from the calculated gap. On Ru(0001) 2 of the layer's 4 molecules broke further as it was packed.", "without the inhibitor": "By r²SCAN+rVV10, on Ru(0001) the precursor binds by 3.2 eV and stays, and is assumed to be taken up at every collision, which is an upper limit, as any barrier on its way in is left out. On Ru(0001) its bound state already has a bond far longer than in the gas, and so is partly reacted. On SiOCH the precursor is taken up by reacting (O–H* + Ru(EtCp)₂ → O–Ru(EtCp)* + EtCpH), at under 10^-10 s⁻¹. On SiOCH part of that reaction's way has no calculated top, so the rate may be too high. Its calculated uptake is at least tenfold faster on Ru(0001) by all 3 methods."}}, "run_times": {"about": "Measured hours of all the calculations that this pair draws on, most of which other records share. A card is a GPU.", "programs": ["dft", "dft", "PET-MAD-S 1.6.0", "simple-dftd3 1.7"], "r²SCAN+rVV10": {"core_hours": 2196.04, "card_hours": 0.3}, "rev-vdW-DF2": {"core_hours": 231.68}, "optB88-vdW": {"core_hours": 194.59}, "HSE06-D3(BJ)": {"core_hours": 4.57, "card_hours": 0.06}, "ωB97M-V": {"core_hours": 12.38, "card_hours": 0.13}, "searches, and other runs": {"core_hours": 507.86, "card_hours": 0.19}}}